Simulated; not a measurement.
{"formula": "Y3SbO3", "space_group": "C2/m", "property": "dielectric response", "method": {"name": "r²SCAN perturbation theory, at 0 K", "program": "dft", "known_error": "In our tests against measurements, in r²SCAN, electronic permittivities of main-group and closed-shell compounds were typically 4% too high (65 crystals), and static ones from 20 to 40 were 16% off (20, mostly measured at room temperature)."}, "notes": ["In our tests on crystals that have gaps under 1.5 eV and no Pb or Bi, the electronic permittivity was up to 40% off.", "The indices and the reflectance, at normal incidence, hold well below the gap and above the vibrations, and the polarisability is by Clausius and Mossotti's relation. A single permittivity is a mean over directions, and the single index and the reflectance follow from the mean electronic permittivity. The principal indices are listed lowest first, and the birefringence is their spread.", "Tensors have x along a and y in the plane of a and b, and a Born tensor is that of the atom at its site's listed position, with a row for each direction of the field. An element's sites are numbered in the structure's order.", "The listed frequencies are harmonic, at Γ and transverse, with each degenerate set given once. Stability away from Γ wasn't calculated.", "The values leave out spin–orbit coupling."], "caution": "Some of these results are doubtful; see the notes after them.", "structure": {"cell": {"a": 13.067, "b": 3.856, "c": 11.702, "beta": 118.43}, "sites": [["Y", "4i", 0.1204, 0, 0.4419], ["Y", "4i", 0.1285, 0, 0.9009], ["Y", "4i", 0.3431, 0, 0.793], ["Sb", "4i", 0.3813, 0, 0.3189], ["O", "4i", 0.0629, 0, 0.1924], ["O", "4i", 0.3108, 0, 0.5913], ["O", "4i", 0.3363, 0, 0.9851]], "relaxed_in": "r²SCAN", "starting_structure": "a guess, made by putting other elements into another crystal's structure, and relaxing or resizing it with learned potentials"}, "values": {"static_permittivity": 24.5, "electronic_permittivity": 7.86, "ionic_permittivity": 16.6, "refractive_index": 2.8, "principal_refractive_indices": [2.49, 2.637, 3.228], "birefringence": 0.738, "reflectance_below_the_gap": 0.225, "electronic_polarisability_Å3_per_formula_unit": 21.5, "static_permittivity_tensor": [[20.0, 0, -1.5], [0, 27.3, 0], [-1.5, 0, 26.3]], "electronic_permittivity_tensor": [[6.24, 0, 0.17], [0, 10.4, 0], [0.17, 0, 6.91]], "born_charges_e": [{"site": "Y1", "mean": 3.92, "tensor": [[4.37, 0, 0.01], [0, 4.38, 0], [0.06, 0, 3.01]]}, {"site": "Y2", "mean": 4.18, "tensor": [[3.08, 0, 0.35], [0, 4.54, 0], [0.34, 0, 4.93]]}, {"site": "Y3", "mean": 4.18, "tensor": [[4.49, 0, -0.43], [0, 4.53, 0], [-0.19, 0, 3.53]]}, {"site": "Sb", "mean": -2.91, "tensor": [[-2.18, 0, -0.11], [0, -4.06, 0], [-0.08, 0, -2.49]]}, {"site": "O1", "mean": -3.04, "tensor": [[-3.95, 0, -0.25], [0, -3.13, 0], [-0.4, 0, -2.04]]}, {"site": "O2", "mean": -3.01, "tensor": [[-3.79, 0, 0.39], [0, -3.0, 0], [0.32, 0, -2.25]]}, {"site": "O3", "mean": -3.33, "tensor": [[-2.02, 0, 0.04], [0, -3.27, 0], [-0.05, 0, -4.69]]}], "infrared_active_frequencies_cm-1": [96, 98, 106, 116, 117, 138, 151, 164, 198, 254, 282, 359, 379, 399, 414, 417, 475, 528], "permittivity_that_each_adds": [0.23, 1.05, 3.09, 2.85, 1.16, 0.01, 0.96, 0.58, 0.57, 0.71, 0.6, 1.92, 0.36, 1.26, 0.01, 0.88, 0.25, 0.14], "other_optical_frequencies_cm-1": [65, 76, 101, 111, 114, 132, 142, 146, 153, 170, 206, 225, 296, 338, 374, 389, 393, 413, 469, 485, 540], "highest_polar_longitudinal_frequency_cm-1": 590}, "ground_state": {"method": "r²SCAN", "program": "dft", "energy_above_hull_meV_per_atom": 39, "magnetic_order": "none"}, "notes_on_the_results": {"notes": ["The k-mesh may be coarse for the vibrations. It wasn't refined further, since a small error in their forces would change the static permittivity by under 4%.", "The least direct gap is only 1.20 eV in r²SCAN, whose gaps are usually too narrow, so the electronic permittivity and the figures that grow with it may be too large. In our tests r²SCAN's ε∞ was 7% above measurement in GaAs, but 29% in Cu₂O, whose band edge has d states.", "Of the 16.6 that the ions add to the mean permittivity, 3.09 comes from the vibration at 106 cm⁻¹ (kinetic energy 67% Sb and 31% Y), 2.85 from that at 116 cm⁻¹ (48% Y, 39% Sb and 13% O) and 1.92 from that at 359 cm⁻¹ (88% O and 12% Y). The lowest vibration that adds 0.1 or more is at 96 cm⁻¹ (87% Y), and adds 0.23. The polar vibrations' mean frequency, weighted by what each adds and taken over inverse squares, is 141 cm⁻¹.", "The lowest optical vibration's kinetic energy is 62% Y and 34% Sb, and the highest one's 98% O.", "The structure's symmetry forbids piezoelectricity.", "The remaining notes are on the crystal's structure and ground state.", "At its size, the gap in r²SCAN is typically 20 to 40% too narrow, by our tests, and can be under half the real one."]}, "run_times": {"this_property": ["r²SCAN DFPT Γ-point phonons, permittivity and Born charges with their ground state (14 atoms, 108 k-points, 432-point k-mesh for the density and further k-points of its own for the field's response): 4.4 min on 16 vCPUs (Intel Xeon)."]}}